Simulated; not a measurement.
{"property": "migration barrier, by several methods", "host": "BAs", "host_structure": "zinc-blende", "defect": "interstitial Co", "charge": 1, "unpaired_electrons": 2, "definition": "The highest point of the lowest path that was found on which the guest can travel without end in at least one direction, counted from the defect's lowest form (a form is a relaxed local minimum), at a fixed charge and spin. As for diffusion in equilibrium, the path needn't pass through that form, though a guest that starts there has to get out of it first. The guest may take a host atom's site while that atom stays beside it (within 3.3 Å for the lowest form, unless the path has a lower one, and about 4.7 Å on the way, or 0.3 Å more in the larger cell). It leaves out the energy to form the defect, and any trapping at others. That path is r²SCAN's, for travel in all three dimensions. A rough first look in r²SCAN tried the charges +3, +2, +1 and 0, and set aside +3 and +2, for which it had no lowest form that held its carriers. This one was taken as the lowest of the rest over part of the gap. It needn't be the stable one at a given Fermi level.", "in_every_method": "The structures are r²SCAN's, in fixed supercells on the host's r²SCAN lattice, and the other methods' values are at those. A method shares the doubts of those that it builds on. There is no zero-point, thermal or spin–orbit term, and the two functionals have no added dispersion term. The number of unpaired electrons is held. A charged cell has a uniform background, and no correction, which would nearly cancel in a barrier.", "check_against_measurements": "Only the two functionals were set against measurements of anything like this defect. The search can miss a lower form or path, which no later method would mend, and a measured barrier can include trapping or be along a harder direction.", "methods": [{"method": "r²SCAN", "program": "dft", "how": "Plane-wave PAW DFT, on the host's r²SCAN lattice, with the supercell fixed and all atoms free. Forms were relaxed from many starts and joined by climbing-image elastic bands, in r²SCAN at 420 eV, in 64 sites with 2×2×2 k-points. The search then went on from its low forms and hops in 216 sites with one mean-value k-point. In all it took 41 relaxations and 13 bands in r²SCAN. r²SCAN's barrier is from single points on the deciding structures, at 520 eV with 2×2×2 k-points. Those runs were made earlier, and aren't among the times below.", "known_error": "It missed 10 loosely measured barriers of interstitials, most in nitrides, by 0.43 eV on average (at worst 1.15 too low).", "barrier_eV": 1.92}, {"method": "HSE06", "program": "dft", "how": "r²SCAN's value, plus the change from r²SCAN to HSE06 in self-consistent single points, in 64 sites at 520 eV with 2×2×2 k-points.", "known_error": "With its own structures it did about as well as r²SCAN on those.", "barrier_eV": 2.0}, {"method": "RPA+ on r²SCAN's orbitals", "program": "dft", "how": "r²SCAN's value, plus the change from r²SCAN to exact exchange with random-phase correlation and a local short-range correction, evaluated once on r²SCAN's orbitals. That is for the whole cell of 64 sites at 500 eV, without the cores' correlation, at the one k-point (½, ½, 0).", "known_error": "It wasn't checked on this sort of defect, and was no nearer than r²SCAN to other guests' measured barriers. Another k-point moved its change by up to 0.24 eV in a test with a small gap, and by 0.03 or less in four others.", "barrier_eV": 1.89, "each_run_with_its_scf": ["18.7 minutes on 32 vCPUs, with 23 GiB", "13.8 minutes on 32 vCPUs, with 23 GiB"]}, {"method": "RPA+ on HSE06's orbitals", "program": "dft", "how": "HSE06's value, plus the change from HSE06 to exact exchange with random-phase correlation and a local short-range correction, evaluated once on HSE06's orbitals. That is for the whole cell of 64 sites at 500 eV, without the cores' correlation, at the one k-point (½, ½, 0).", "known_error": "It wasn't checked on this sort of defect, and was no nearer than r²SCAN to other guests' measured barriers. Other k-points moved its change by up to 0.05 eV in five hops in Si and Ge.", "barrier_eV": 1.96, "each_run_with_its_scf": ["23.7 minutes on 32 vCPUs, with 28 GiB", "25.5 minutes on 32 vCPUs, with 28 GiB"]}, {"method": "CCSD(T) embedded in RPA+", "program": "dft", "how": "The value in RPA+ on HSE06's orbitals, plus the change when coupled cluster with singles, doubles and perturbative triples replaces it for a region around the defect, in the same cell and at the same k-point. It keeps about 8 to 11 virtual natural orbitals for each occupied one, with an MP2 correction for more. The rest of the crystal stays in RPA+.", "known_error": "It wasn't checked on this sort of defect, and was no nearer than r²SCAN to other guests' measured barriers. A larger region or more virtual orbitals moved it by up to 0.03 eV in five simple closed-shell hops.", "why_null": "It wasn't run, since a region of whole shells, with all the nearest neighbours of the atoms that change, would have over about 33 occupied orbitals, the limit that was set for these machines' memory.", "barrier_eV": null}], "structures": {"about": "r²SCAN's places in the smaller cell, in Å, of the atoms near the change, at the minimum and then at the saddle, where like atoms are paired by nearness. The saddle needn't lie beside the minimum, so the arrows needn't show a single hop, and an atom's periodic image may be nearer to the guest than the place that is shown.", "unit_cell_ang": [[4.784, 0.0, 0.0], [0.0, 4.784, 0.0], [0.0, 0.0, 4.784]], "supercell_ang": [[0.0, 0.0, 9.568], [9.568, 0.0, 0.0], [0.0, 9.568, 0.0]], "atoms": ["Co 0.00 0.00 0.00 → 0.73 1.01 -0.89", "B -1.23 1.22 -1.22 → -1.23 1.17 -1.23", "As 0.00 2.47 0.00 → -0.02 2.66 0.21", "B 1.23 1.22 1.23 → 1.20 1.25 1.25", "B 1.23 -1.23 -1.22 → 1.20 -1.24 -1.23", "B -1.23 -1.23 1.23 → -1.19 -1.19 1.19", "As 0.00 0.00 -2.47 → -0.01 -0.15 -2.61", "As 2.47 0.00 0.00 → 2.51 -0.05 0.03", "As -2.47 -0.01 0.00 → -2.39 -0.01 -0.01", "As 0.00 0.00 2.48 → 0.00 0.01 2.39", "As 0.00 -2.48 0.00 → 0.00 -2.40 -0.01", "As 2.40 2.39 -2.39 → 2.39 2.36 -2.39", "B 1.21 3.60 -1.21 → 1.19 3.63 -1.16", "B 1.21 1.21 -3.60 → 1.21 1.16 -3.66", "B 3.61 1.21 -1.21 → 3.64 1.18 -1.20"]}, "run_times": ["r²SCAN single point, in the DFT code, 2 runs (65 atoms): 41 to 48 s each on 16 vCPUs (AMD EPYC).", "HSE06 single point, in the DFT code, 2 runs (65 atoms): 205 to 384 s each on 16 vCPUs (AMD EPYC).", "RPA+ single point on r²SCAN's orbitals, in the DFT code, 2 runs (65 atoms): 833 to 1,125 s each on 32 vCPUs (AMD EPYC).", "RPA+ single point on HSE06's orbitals, in the DFT code, 2 runs (65 atoms): 1,422 to 1,532 s each on 32 vCPUs (AMD EPYC)."]}